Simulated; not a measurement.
{"formula": "Y5Cu2In", "space_group": "I4/mcm", "property": "electric field gradients and quadrupole couplings", "method": {"name": "r²SCAN", "program": "dft", "known_error": "In our tests on 74 crystals, none a known magnet or with a U, 83 quadrupole couplings lay typically 10% from the measured ones, but small ones can be far off, and in four salts with nearly degenerate d orbitals Fe's Mössbauer splittings were mostly 1.6 to 3 times too large."}, "notes": ["The gradients are for atoms at rest. Vzz is the tensor's principal value of largest size. A coupling is the size of eQVzz/h, for the isotope's tabulated quadrupole moment Q (Stone, IAEA, INDC(NDS)-0833, 2021). A site's number counts its element's sites in the structure's order.", "Spin–orbit coupling is left out, which can move the gradients at and beside In. In our tests it moved some heavy elements' by next to nothing, and Bi's in Bi₂Se₃ by over half.", "The gradients are those of the magnetic state, whose order, uneven filling of the orbitals or slight distortion can give a site a gradient or an asymmetry that the structure's symmetry forbids. Where it makes a site's atoms differ, the largest is given. An NQR line leaves out the hyperfine field of that order, which would split it."], "caution": "Some of these results are doubtful; see the notes after them.", "values": {"sites": {"Y1": {"Vzz_1e21_V_per_m2": -0.07, "asymmetry": 0.0}, "Y2": {"Vzz_1e21_V_per_m2": -1.64, "asymmetry": 0.98}, "Cu": {"Vzz_1e21_V_per_m2": -3.31, "asymmetry": 0.84, "Vzz_axis": "at right angles to c (towards a neighbouring Cu)", "isotope": "63Cu", "quadrupole_coupling_size_MHz": 17.6, "highest_NQR_line_MHz": 9.77}, "In": {"Vzz_1e21_V_per_m2": -4.87, "asymmetry": 0.0, "isotope": "115In", "quadrupole_coupling_size_MHz": 90.9, "highest_NQR_line_MHz": 15.1}}}, "structure": {"cell": {"a": 7.885, "c": 13.231}, "sites": [["Y", "4c", 0, 0, 0], ["Y", "16l", 0.1589, 0.6589, 0.14], ["Cu", "8h", 0.3744, 0.8744, 0], ["In", "4a", 0, 0, 0.25]], "relaxed_in": "r²SCAN", "starting_structure": "a calculated one from the Alexandria database"}, "ground_state": {"method": "r²SCAN", "program": "dft", "energy_above_hull_meV_per_atom": 27, "magnetic_order": "ferromagnetic", "kind_of_order_is_decided_in_this_method": false}, "notes_on_the_results": {"notes": ["By Löwdin's projections, Cu's d orbitals hold 9.67 electrons, and dxy + dx²−y² − (dxz + dyz)/2 − dz² is 0.00, with z along the axis of Vzz. These counts move charge from anions to cations, so they compare only between sites with like neighbours, and to about 0.03 electron. A positive imbalance makes Vzz more positive, but uneven p orbitals, which aren't counted, often outweigh it.", "At Y1, Y2 and In, a coarser mesh of k-points may change the gradient by up to a quarter, or by 0.04 × 10²¹ V/m² where it is small.", "Where the asymmetry is near 1, Vzz's sign and axis say little.", "The remaining notes are on the crystal's structure and ground state.", "The magnetic order is undecided, since the lowest states are too close to rank with confidence. DFT often gives a metal weak moments that the real one lacks, so this one's may not be real."]}, "run_times": {"this_property": ["r²SCAN single point with electric field gradients, 2 runs (16 atoms, spin-polarised): 48 s (8×8×8 k-mesh) and 73 s (245 k-points) on 16 vCPUs.", "r²SCAN single point (16 atoms, 245 k-points, spin-polarised): 94 s on 16 vCPUs (Intel Xeon).", "Together these used 57 vCPU-minutes."]}}